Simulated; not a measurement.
{"formula": "Sc12Fe6Al", "space_group": "Im-3", "property": "plasma frequency and Fermi velocity", "method": {"name": "r²SCAN", "program": "The DFT code and BoltzTraP2 26.3.1", "known_error": "In our tests on 28 metals, its plasma frequencies missed the measured ones by 13% in the median and were mostly too high, most of all in the magnets Fe and FeSn, at 1.7 and 2.6 times the measured."}, "notes": ["BoltzTraP2 interpolated the bands from 98 irreducible k-points. The sums over the Fermi surface are at 300 K, without spin–orbit coupling. The plasma frequency is Drude's, unscreened. All electrons are taken to have one mean free path λ, which isn't calculated. Correlations that make electrons heavier are left out.", "These are the figures of the magnetic order that is given, and can change much with that order.", "The remaining notes are on the crystal's structure and ground state.", "r²SCAN puts the magnetic metals Cr, Fe and Co too low in energy beside many of their compounds, so one that has been made can seem unstable, most of all where that element is among its competing phases.", "r²SCAN can give a metal moments that are too large, or that the real one lacks, and can choose the wrong order."], "structure": {"cell": {"a": 9.067}, "sites": [["Sc", "24g", 0, 0.1927, 0.2909], ["Fe", "12e", 0.1187, 0, 0.5], ["Al", "2a", 0, 0, 0]], "relaxed_in": "r²SCAN", "starting_structure": "a calculated one from the Alexandria database"}, "values": {"plasma_frequency_eV": 1.63, "rms_fermi_velocity_1e5_m_per_s": 1.47, "resistivity_times_mean_free_path_1e-16_ohm_m2": 29.2, "spin_polarisation_of_current_percent": 9}, "ground_state": {"method": "r²SCAN", "program": "dft", "energy_above_hull_meV_per_atom": 110, "magnetic_order": "ferromagnetic"}, "notes_on_the_results": {"notes": ["The mean plasma frequency is 1.21 eV for the majority spin and 1.10 eV for the minority spin, which add in squares. In these sums the two spins have 0.39 and 0.54 states per eV and atom, with root-mean-square velocities of 1.68 and 1.30 × 10⁵ m/s. With one relaxation time, the current's spin polarisation is 9%, in favour of the majority spin."]}, "run_times": {"this_property": ["r²SCAN single point with band energies, 5 runs (19 atoms, 256 k-points, spin-polarised): from 17 s (bands at 37 k-points) to 1.9 min (bands at 320 k-points) on 16 vCPUs, summing to 5.8 min.", "BoltzTraP2, band interpolation and Boltzmann transport, 3 runs (19 atoms): from 6 s (21 bands, 37 irreducible k-points) to 8 s (21 bands, 98 irreducible k-points) on 4 vCPUs (Intel Xeon), summing to 21 s.", "Together these used 94 vCPU-minutes."]}}